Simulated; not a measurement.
{"formula": "InGa7Sb8", "space_group": "F-43m", "property": "lattice thermal conductivity", "of": {"temperature_K": 300}, "method": {"name": "the phonons' Boltzmann equation with three-phonon, four-phonon and isotope scattering, and wave-like tunnelling between branches, on forces from r²SCAN+rVV10", "program": "The DFT code, phono3py 4.13 and FourPhonon 1.3, with our own scripts for the force constants", "known_error": "In our test of r²SCAN near 300 K on 44 crystals that are bonded in three dimensions, it lay typically 13% above single crystals' measured values and 50% above polycrystals', and one in ten was off by a factor of 2."}, "notes": ["The conductivity is the ordered model's. Scattering by disorder is left out, so the disordered alloy's may be several times lower, above all where it mixes unlike masses.", "The conductivity is a mean over directions, for the perfect lattice as it is at 0 K, whether or not that survives to this temperature.", "The force constants were fitted to the forces in 54 randomly displaced supercells, without the long-range forces of Born charges, for which the crystal's gap in r²SCAN+rVV10 is too narrow.", "The strongest bonds set the cubic forces' share, which says little of a loosely held atom.", "The carriers' medians are weighted by the heat that each mode carries, and that of the free path needn't be the product of the other two. These medians follow whichever modes still carry the heat, so more scattering can raise them.", "Branches are counted from the lowest at each wavevector.", "The phonons' mesh has 343 wavevectors, and a listed mode's share of the heat is that of all its equivalent wavevectors together. The modes nearest Γ also stand for the longer waves that the mesh misses, so their shares, and those of the lowest frequencies, depend on the mesh. The four-phonon rates are sampled at random, so the lifetime and share of a mode that is scattered mostly that way can be far off.", "Tunnelling between branches is in the conductivity, and is left out of the shares of the heat and of the medians. Tunnelling isn't calculated again for any figure in grains, with one isotope or without four-phonon scattering.", "The grains' walls are taken to scatter every phonon.", "This cell is nearly made up of copies of a smaller one, whose branches it folds together, so tunnelling's share isn't settled. In our test, on structures that a learned potential relaxed and with its forces, practically pure MgO, Si and AlN in cells of 16 to 64 atoms got 11 to 25% less conductivity than in their own cells, and up to 22% of it counted as tunnelling, against under 1%.", "Wavevectors q are in the reciprocal axes of the conventional cell.", "The values leave out spin–orbit coupling.", "The remaining notes are on the crystal's structure and ground state.", "With spin–orbit coupling a gap in r²SCAN+rVV10 is usually too narrow, so it needn't be nearer the real one than the gap without."], "caution": "The crystal's structure or ground state is in some doubt; see the notes after the results.", "values": {"conductivity_W_per_m_K": 21, "isotopically_pure_conductivity_W_per_m_K": 21, "conductivity_in_100_nm_grains_W_per_m_K": 7.0, "lattice_thermal_diffusivity_mm2_per_s": 15, "isochoric_heat_capacity_MJ_per_m3_K": 1.35, "heat_carriers": {"median_free_path_nm": 320, "median_speed_km_per_s": 2.2, "median_lifetime_ps": 160, "percent_of_heat_capacity_that_carries_half_the_heat": 1.0}, "frequency_below_which_heat_is_carried_cm-1": {"50%": 34, "90%": 78}, "percent_of_heat_by_frequency_cm-1": {"0 to 20": 14, "20 to 40": 44, "40 to 60": 23, "60 to 80": 10, "80 to 100": 4, "100 to 120": 3, "over 120": 3}, "percent_of_heat_by_branch": {"1": 21, "2": 21, "3": 23, "4": 5, "5": 1, "6": 2, "7 to 48": 27}, "modes_that_carry_the_most_heat": [{"branch": 3, "at": "q = (1/7, 1/7, 1/7)", "equivalent_wavevectors": 8, "frequency_cm-1": 29, "speed_km_per_s": 4.3, "lifetime_ps": 340, "percent_of_heat": 11.4}, {"branch": 3, "at": "q = (2/7, 0, 0)", "equivalent_wavevectors": 6, "frequency_cm-1": 30, "speed_km_per_s": 3.9, "lifetime_ps": 480, "percent_of_heat": 9.1}, {"branch": 1, "at": "q = (3/7, 1/7, 1/7)", "equivalent_wavevectors": 24, "frequency_cm-1": 29, "speed_km_per_s": 2.3, "lifetime_ps": 220, "percent_of_heat": 4.4}, {"branch": 1, "at": "q = (1/7, 1/7, 1/7)", "equivalent_wavevectors": 8, "frequency_cm-1": 14, "speed_km_per_s": 2.0, "lifetime_ps": 560, "percent_of_heat": 4.1}, {"branch": 2, "at": "q = (1/7, 1/7, 1/7)", "equivalent_wavevectors": 8, "frequency_cm-1": 14, "speed_km_per_s": 2.0, "lifetime_ps": 560, "percent_of_heat": 4.1}, {"branch": 8, "at": "q = (3/7, 1/7, 1/7)", "equivalent_wavevectors": 24, "frequency_cm-1": 52, "speed_km_per_s": 3.5, "lifetime_ps": 68, "percent_of_heat": 3.1}, {"branch": 2, "at": "q = (2/7, 2/7, 0)", "equivalent_wavevectors": 12, "frequency_cm-1": 28, "speed_km_per_s": 2.5, "lifetime_ps": 210, "percent_of_heat": 2.8}, {"branch": 1, "at": "q = (2/7, 0, 0)", "equivalent_wavevectors": 6, "frequency_cm-1": 20, "speed_km_per_s": 2.4, "lifetime_ps": 370, "percent_of_heat": 2.7}], "heat_capacity_weighted_anharmonic_linewidth_percent_of_frequency": 0.53, "cubic_forces_at_classical_thermal_displacements_percent_of_harmonic": 18, "four_phonon_percent_of_heat_carrying_phonons_scattering": 17, "tunnelling_percent_of_conductivity": null}, "measured": ["Measured on Ga0.875In0.125Sb (alloy, F-43m): thermal conductivity 0.08 W/(cm K) (polycrystal, 300 K).", "Measured on Ga0.875In0.125Sb (alloy, F-43m): thermal conductivity 0.08 W/(cm K), or 8 W/(m K) (polycrystal, 300 K)."], "structure": {"cell": {"a": 12.317}, "sites": [["In", "4a", 0, 0, 0], ["Ga", "4b", 0.5, 0.5, 0.5], ["Ga", "24g", 0.0002, 0.25, 0.25], ["Sb", "16e", 0.375, 0.375, 0.375], ["Sb", "16e", 0.8707, 0.8707, 0.8707]], "relaxed_in": "r²SCAN+rVV10", "starting_structure": "an ordered model of a disordered alloy, made by putting other elements into a structure from the Materials Project or the Crystallography Open Database and relaxing it with the learned potential PET-OMat"}, "ground_state": {"method": "r²SCAN+rVV10", "program": "dft", "energy_above_hull_meV_per_atom": 10, "magnetic_order": "none"}, "notes_on_the_results": {"notes": ["The conductivity would be 23% higher without four-phonon scattering, and unchanged in the relaxation-time approximation.", "Our own correction for the longest sound waves, which phono3py's mesh samples poorly, gives 16% of the conductivity.", "A separate calculation of its harmonic spectrum, by frozen waves, found no imaginary mode at its own wavevectors.", "The remaining notes are on the crystal's structure and ground state.", "In r²SCAN+rVV10, a gap as narrow as this crystal's is often half the real one, or less."]}, "run_times": {"this_property": ["Drawing of randomly displaced supercells: 1 s on 4 vCPUs (AMD EPYC).", "r²SCAN+rVV10 single point, 58 runs: from 17 s (48 atoms, 12 k-points) to 1.9 min (80 atoms, 12 k-points) on 16 vCPUs, summing to 45 min.", "phono3py and FourPhonon, phonon Boltzmann transport with three-phonon scattering and randomly sampled four-phonon processes, after a fit of force constants to given forces (16 atoms, 343 three-phonon q-points): 44 s on 16 vCPUs (Intel Xeon).", "Together these used 12 vCPU-hours."]}}